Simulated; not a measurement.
{"material": "amorphous Hf₀.₉Al₀.₁O₁.₉₅ on GaN", "family": "amorphous insulators on GaN and silicon carbide", "design": {"channel": "GaN", "host": "Hf", "guest": "Al", "share": 0.1, "nitrogen": 0}, "what": "one periodic stack of amorphous Hf₀.₉Al₀.₁O₁.₉₅ and GaN(0001), with two interfaces", "formula": "Al4Ga120Hf33H18N120O81", "method": "Quenched from the melt with the learned potential PET-MAD, and partly relaxed in r²SCAN with the channel's inner planes held. The barriers use this stack's line-up, HSE06 edges for the channel, and dielectric-dependent PBE0 edges for the vibrating glass. The channel is two mirrored halves, whose backs are capped with hydrogen and face each other across a gap.", "check_against_measurements": {"summary": "Barriers for holes were compared with 18 photoemission values from three groups, mostly of simple oxides on GaN. A change of insulator within one group's values was 0.63 eV off, against 1.03 eV for predicting no change, but among the metal oxides alone it was hardly better than predicting no change. Barriers for electrons failed the same check (1.6 eV off, no better than no change), and oxynitrides, the interface's own dipole and the other properties are unchecked.", "properties": {"barrier for holes": {"bar": "missed, with an error in a change of 0.63 eV, where 0.5 was allowed and predicting no change gives 1.03", "least_change_taken_as_resolved": "0.65 eV"}}, "failed": {"barrier for electrons": "an error in a change of 1.63 eV, against a bar of 0.50 and 1.60 for predicting no change"}}, "known_limit": "Against 12 measured cases on GaN and SiC, ten of this method's conduction edges were within about 0.8 eV, as often high as low. MgO's was about 3 eV too low, and that of an oxide of Al and Ti 1.5 eV too high. So a change in the barrier for electrons between insulators was no better than predicting none.", "caveats": ["By our own rule, a cell is partly crystallised if its cations' strongest Bragg peak is over half a perfect crystal's. Glassy ones have 0.15 to 0.4 of it, and some lie between.", "The hybrid's gaps of these glasses can miss those of real films by about 2 eV either way. Silica's is 9.9 eV against a measured 8.9 (Afanas'ev and Stesmans, 2000), and MgO's barriers on GaN are 2.3 eV for holes and 0.1 for electrons, against a measured 1.2 and 2.8 (Supardan and colleagues, 2019)."], "against_photoemission": "This very pair wasn't compared. In the check's HfO₂ on GaN, the barrier for holes is 0.31 eV above the median of 2 series of measurements (whose values span 1.3 eV). This design may miss by another amount.", "quench_ps": 13.8, "partly_crystallised": false, "strongest_bragg_peak_of_the_cations": 0.187, "barriers_ev": {"electrons": 1.902, "holes": 1.011}, "r2scan_gap_at_one_k_point_ev": 2.423, "largest_force_left_ev_angstrom": 0.509, "structure_from_learned_potential": {"lattice_angstrom": [[9.567, 5.524, 0.0], [-9.567, 5.524, 0.0], [0.0, 0.0, 44.291]], "sites_fractional": [["Ga", 0.995, 0.5009, 0.6324], ["Ga", 0.1632, 0.8291, 0.629], ["Ga", 0.9983, 0.003, 0.6341], ["Ga", 0.1609, 0.3368, 0.6333], ["Ga", 0.3321, 0.6671, 0.6328], ["Ga", 0.3293, 0.1629, 0.6319], ["Ga", 0.4933, 0.494, 0.6355], ["Ga", 0.6676, 0.8329, 0.6346], ["Ga", 0.5008, 0.0007, 0.6334], ["Ga", 0.6578, 0.3309, 0.6365], ["Ga", 0.833, 0.6731, 0.6326], ["Ga", 0.8299, 0.1676, 0.6351], ["N", 0.1653, 0.6622, 0.6172], ["N", 0.3333, 0.998, 0.6181], ["N", 0.1644, 0.1703, 0.6198], ["N", 0.3308, 0.4997, 0.6196], ["N", 0.5005, 0.8328, 0.6198], ["N", 0.4962, 0.331, 0.619], ["N", 0.66, 0.6631, 0.6201], ["N", 0.83, 0.0011, 0.6195], ["N", 0.6651, 0.1691, 0.6199], ["N", 0.8256, 0.4996, 0.6205], ["N", 0.0001, 0.8389, 0.6175], ["N", 0.9932, 0.3329, 0.6187], ["Ga", 0.1668, 0.6655, 0.5738], ["Ga", 0.3342, 0.0002, 0.5742], ["Ga", 0.166, 0.167, 0.5751], ["Ga", 0.3334, 0.4997, 0.5752], ["Ga", 0.5004, 0.8333, 0.5752], ["Ga", 0.5005, 0.3336, 0.5752], ["Ga", 0.6651, 0.6658, 0.5754], ["Ga", 0.8327, 0.0004, 0.5753], ["Ga", 0.6671, 0.1676, 0.5756], ["Ga", 0.8315, 0.4993, 0.5755], ["Ga", 0.9997, 0.8345, 0.5741], ["Ga", 0.9987, 0.3327, 0.5748], ["N", 0.0, 0.5, 0.5604], ["N", 0.1667, 0.8333, 0.5604], ["N", 0.0, 0.0, 0.5604], ["N", 0.1667, 0.3333, 0.5604], ["N", 0.3333, 0.6667, 0.5604], ["N", 0.3333, 0.1667, 0.5604], ["N", 0.5, 0.5, 0.5604], ["N", 0.6667, 0.8333, 0.5604], ["N", 0.5, 0.0, 0.5604], ["N", 0.6667, 0.3333, 0.5604], ["N", 0.8333, 0.6667, 0.5604], ["N", 0.8333, 0.1667, 0.5604], ["Ga", 0.0, 0.5, 0.5162], ["Ga", 0.1667, 0.8333, 0.5162], ["Ga", 0.0, 0.0, 0.5162], ["Ga", 0.1667, 0.3333, 0.5162], ["Ga", 0.3333, 0.6667, 0.5162], ["Ga", 0.3333, 0.1667, 0.5162], ["Ga", 0.5, 0.5, 0.5162], ["Ga", 0.6667, 0.8333, 0.5162], ["Ga", 0.5, 0.0, 0.5162], ["Ga", 0.6667, 0.3333, 0.5162], ["Ga", 0.8333, 0.6667, 0.5162], ["Ga", 0.8333, 0.1667, 0.5162], ["N", 0.1667, 0.6667, 0.5018], ["N", 0.3333, 1.0, 0.5018], ["N", 0.1667, 0.1667, 0.5018], ["N", 0.3333, 0.5, 0.5018], ["N", 0.5, 0.8333, 0.5018], ["N", 0.5, 0.3333, 0.5018], ["N", 0.6667, 0.6667, 0.5018], ["N", 0.8333, 1.0, 0.5018], ["N", 0.6667, 0.1667, 0.5018], ["N", 0.8333, 0.5, 0.5018], ["N", 0.0, 0.8333, 0.5018], ["N", 1.0, 0.3333, 0.5018], ["Ga", 0.1667, 0.6667, 0.4576], ["Ga", 0.3333, 1.0, 0.4576], ["Ga", 0.1667, 0.1667, 0.4576], ["Ga", 0.3333, 0.5, 0.4576], ["Ga", 0.5, 0.8333, 0.4576], ["Ga", 0.5, 0.3333, 0.4576], ["Ga", 0.6667, 0.6667, 0.4576], ["Ga", 0.8333, 1.0, 0.4576], ["Ga", 0.6667, 0.1667, 0.4576], ["Ga", 0.8333, 0.5, 0.4576], ["Ga", 0.0, 0.8333, 0.4576], ["Ga", 1.0, 0.3333, 0.4576], ["N", 0.0, 0.5, 0.4431], ["N", 0.1667, 0.8333, 0.4431], ["N", 0.0, 0.0, 0.4431], ["N", 0.1667, 0.3333, 0.4431], ["N", 0.3333, 0.6667, 0.4431], ["N", 0.3333, 0.1667, 0.4431], ["N", 0.5, 0.5, 0.4431], ["N", 0.6667, 0.8333, 0.4431], ["N", 0.5, 0.0, 0.4431], ["N", 0.6667, 0.3333, 0.4431], ["N", 0.8333, 0.6667, 0.4431], ["N", 0.8333, 0.1667, 0.4431], ["Ga", 0.0, 0.5, 0.3989], ["Ga", 0.1667, 0.8333, 0.3989], ["Ga", 0.0, 0.0, 0.3989], ["Ga", 0.1667, 0.3333, 0.3989], ["Ga", 0.3333, 0.6667, 0.3989], ["Ga", 0.3333, 0.1667, 0.3989], ["Ga", 0.5, 0.5, 0.3989], ["Ga", 0.6667, 0.8333, 0.3989], ["Ga", 0.5, 0.0, 0.3989], ["Ga", 0.6667, 0.3333, 0.3989], ["Ga", 0.8333, 0.6667, 0.3989], ["Ga", 0.8333, 0.1667, 0.3989], ["N", 0.1667, 0.6667, 0.3845], ["N", 0.3333, 1.0, 0.3845], ["N", 0.1667, 0.1667, 0.3845], ["N", 0.3333, 0.5, 0.3845], ["N", 0.5, 0.8333, 0.3845], ["N", 0.5, 0.3333, 0.3845], ["N", 0.6667, 0.6667, 0.3845], ["N", 0.8333, 1.0, 0.3845], ["N", 0.6667, 0.1667, 0.3845], ["N", 0.8333, 0.5, 0.3845], ["N", 0.0, 0.8333, 0.3845], ["N", 1.0, 0.3333, 0.3845], ["H", 0.3333, 1.0, 0.3614], ["H", 0.1667, 0.1667, 0.3614], ["H", 0.3333, 0.5, 0.3614], ["H", 0.5, 0.8333, 0.3614], ["H", 0.6667, 0.6667, 0.3614], ["H", 0.6667, 0.1667, 0.3614], ["H", 0.8333, 0.5, 0.3614], ["H", 0.0, 0.8333, 0.3614], ["H", 1.0, 0.3333, 0.3614], ["Ga", 0.9966, 0.4983, 0.9999], ["Ga", 0.1624, 0.8258, 0.999], ["Ga", 0.9979, 0.9928, 0.0021], ["Ga", 0.1638, 0.3247, 0.0014], ["Ga", 0.339, 0.6635, 0.0008], ["Ga", 0.3283, 0.1583, 0.0026], ["Ga", 0.4987, 0.4947, 0.9988], ["Ga", 0.6653, 0.8295, 0.9986], ["Ga", 0.495, 0.9902, 0.9993], ["Ga", 0.6608, 0.3228, 0.9978], ["Ga", 0.8316, 0.666, 0.9983], ["Ga", 0.8379, 0.1662, 0.0035], ["N", 0.1681, 0.6616, 0.0138], ["N", 0.3298, 0.991, 0.0142], ["N", 0.1628, 0.1605, 0.0164], ["N", 0.3324, 0.493, 0.0138], ["N", 0.5027, 0.8308, 0.0153], ["N", 0.4986, 0.3291, 0.0139], ["N", 0.6639, 0.6614, 0.0135], ["N", 0.8312, 0.9945, 0.0149], ["N", 0.6632, 0.1597, 0.0141], ["N", 0.8264, 0.4945, 0.0127], ["N", 0.999, 0.8264, 0.0149], ["N", 0.0031, 0.3364, 0.0156], ["Ga", 0.1671, 0.6662, 0.0582], ["Ga", 0.3329, 0.998, 0.0585], ["Ga", 0.1661, 0.166, 0.0596], ["Ga", 0.3336, 0.4992, 0.0584], ["Ga", 0.5012, 0.8337, 0.0588], ["Ga", 0.5007, 0.3336, 0.0583], ["Ga", 0.6665, 0.6662, 0.0579], ["Ga", 0.8326, 0.9985, 0.0589], ["Ga", 0.6654, 0.1659, 0.0584], ["Ga", 0.832, 0.4992, 0.0577], ["Ga", 0.0002, 0.832, 0.0588], ["Ga", 0.001, 0.3347, 0.0593], ["N", 0.0, 0.5, 0.0731], ["N", 0.1667, 0.8333, 0.0731], ["N", 0.0, 0.0, 0.0731], ["N", 0.1667, 0.3333, 0.0731], ["N", 0.3333, 0.6667, 0.0731], ["N", 0.3333, 0.1667, 0.0731], ["N", 0.5, 0.5, 0.0731], ["N", 0.6667, 0.8333, 0.0731], ["N", 0.5, 0.0, 0.0731], ["N", 0.6667, 0.3333, 0.0731], ["N", 0.8333, 0.6667, 0.0731], ["N", 0.8333, 0.1667, 0.0731], ["Ga", 0.0, 0.5, 0.1173], ["Ga", 0.1667, 0.8333, 0.1173], ["Ga", 0.0, 0.0, 0.1173], ["Ga", 0.1667, 0.3333, 0.1173], ["Ga", 0.3333, 0.6667, 0.1173], ["Ga", 0.3333, 0.1667, 0.1173], ["Ga", 0.5, 0.5, 0.1173], ["Ga", 0.6667, 0.8333, 0.1173], ["Ga", 0.5, 0.0, 0.1173], ["Ga", 0.6667, 0.3333, 0.1173], ["Ga", 0.8333, 0.6667, 0.1173], ["Ga", 0.8333, 0.1667, 0.1173], ["N", 0.1667, 0.6667, 0.1317], ["N", 0.3333, 1.0, 0.1317], ["N", 0.1667, 0.1667, 0.1317], ["N", 0.3333, 0.5, 0.1317], ["N", 0.5, 0.8333, 0.1317], ["N", 0.5, 0.3333, 0.1317], ["N", 0.6667, 0.6667, 0.1317], ["N", 0.8333, 1.0, 0.1317], ["N", 0.6667, 0.1667, 0.1317], ["N", 0.8333, 0.5, 0.1317], ["N", 0.0, 0.8333, 0.1317], ["N", 1.0, 0.3333, 0.1317], ["Ga", 0.1667, 0.6667, 0.1759], ["Ga", 0.3333, 1.0, 0.1759], ["Ga", 0.1667, 0.1667, 0.1759], ["Ga", 0.3333, 0.5, 0.1759], ["Ga", 0.5, 0.8333, 0.1759], ["Ga", 0.5, 0.3333, 0.1759], ["Ga", 0.6667, 0.6667, 0.1759], ["Ga", 0.8333, 1.0, 0.1759], ["Ga", 0.6667, 0.1667, 0.1759], ["Ga", 0.8333, 0.5, 0.1759], ["Ga", 0.0, 0.8333, 0.1759], ["Ga", 1.0, 0.3333, 0.1759], ["N", 0.0, 0.5, 0.1904], ["N", 0.1667, 0.8333, 0.1904], ["N", 0.0, 0.0, 0.1904], ["N", 0.1667, 0.3333, 0.1904], ["N", 0.3333, 0.6667, 0.1904], ["N", 0.3333, 0.1667, 0.1904], ["N", 0.5, 0.5, 0.1904], ["N", 0.6667, 0.8333, 0.1904], ["N", 0.5, 0.0, 0.1904], ["N", 0.6667, 0.3333, 0.1904], ["N", 0.8333, 0.6667, 0.1904], ["N", 0.8333, 0.1667, 0.1904], ["Ga", 0.0, 0.5, 0.2346], ["Ga", 0.1667, 0.8333, 0.2346], ["Ga", 0.0, 0.0, 0.2346], ["Ga", 0.1667, 0.3333, 0.2346], ["Ga", 0.3333, 0.6667, 0.2346], ["Ga", 0.3333, 0.1667, 0.2346], ["Ga", 0.5, 0.5, 0.2346], ["Ga", 0.6667, 0.8333, 0.2346], ["Ga", 0.5, 0.0, 0.2346], ["Ga", 0.6667, 0.3333, 0.2346], ["Ga", 0.8333, 0.6667, 0.2346], ["Ga", 0.8333, 0.1667, 0.2346], ["N", 0.1667, 0.6667, 0.249], ["N", 0.3333, 1.0, 0.249], ["N", 0.1667, 0.1667, 0.249], ["N", 0.3333, 0.5, 0.249], ["N", 0.5, 0.8333, 0.249], ["N", 0.5, 0.3333, 0.249], ["N", 0.6667, 0.6667, 0.249], ["N", 0.8333, 1.0, 0.249], ["N", 0.6667, 0.1667, 0.249], ["N", 0.8333, 0.5, 0.249], ["N", 0.0, 0.8333, 0.249], ["N", 1.0, 0.3333, 0.249], ["H", 0.3333, 1.0, 0.272], ["H", 0.1667, 0.1667, 0.272], ["H", 0.3333, 0.5, 0.272], ["H", 0.5, 0.8333, 0.272], ["H", 0.6667, 0.6667, 0.272], ["H", 0.6667, 0.1667, 0.272], ["H", 0.8333, 0.5, 0.272], ["H", 0.0, 0.8333, 0.272], ["H", 1.0, 0.3333, 0.272], ["O", 0.4626, 0.4478, 0.6759], ["Hf", 0.3062, 0.9624, 0.6976], ["O", 0.446, 0.351, 0.7472], ["O", 0.1257, 0.3534, 0.6745], ["O", 0.838, 0.2988, 0.7946], ["O", 0.5124, 0.1701, 0.7881], ["O", 0.8651, 0.7298, 0.6723], ["Hf", 0.6795, 0.1184, 0.9378], ["O", 0.7242, 0.3456, 0.7395], ["Hf", 0.0026, 0.1824, 0.7044], ["O", 0.9704, 0.6768, 0.8454], ["O", 0.8555, 0.697, 0.9569], ["Hf", 0.8495, 0.8875, 0.9273], ["O", 0.038, 0.583, 0.7281], ["O", 0.7618, 0.0124, 0.9147], ["O", 0.3221, 0.2661, 0.8572], ["O", 0.0357, 0.476, 0.8548], ["Hf", 0.4755, 0.9424, 0.874], ["O", 0.3238, 0.5052, 0.7756], ["Hf", 0.1491, 0.8265, 0.8666], ["Hf", 0.8497, 0.7359, 0.7722], ["O", 0.86, 0.2216, 0.7332], ["O", 0.0277, 0.9072, 0.7767], ["Al", 0.1734, 0.2149, 0.8823], ["O", 0.7271, 0.3721, 0.8377], ["Hf", 0.6914, 0.8362, 0.8217], ["O", 0.4924, 0.9731, 0.957], ["O", 0.6765, 0.831, 0.6775], ["O", 0.3366, 0.6648, 0.6763], ["O", 0.0989, 0.3296, 0.8923], ["O", 0.6215, 0.9988, 0.73], ["Hf", 0.6769, 0.1508, 0.8207], ["O", 0.2131, 0.2302, 0.7174], ["O", 0.0252, 0.1661, 0.7708], ["O", 0.849, 0.0404, 0.8121], ["O", 0.4989, 0.7164, 0.8024], ["O", 0.63, 0.0159, 0.7857], ["O", 0.4625, 0.1239, 0.7243], ["O", 0.7976, 0.2055, 0.8581], ["O", 0.2772, 0.2298, 0.9139], ["Hf", 0.1557, 0.5258, 0.6979], ["Hf", 0.463, 0.9859, 0.7607], ["Hf", 0.2998, 0.7759, 0.9328], ["O", 0.9806, 0.4984, 0.9574], ["O", 0.6213, 0.301, 0.6784], ["O", 0.3559, 0.8426, 0.7245], ["Hf", 0.0386, 0.033, 0.809], ["O", 0.842, 0.5413, 0.7815], ["Al", 0.1483, 0.1418, 0.9427], ["O", 0.4057, 0.5238, 0.892], ["O", 0.2953, 0.5192, 0.8392], ["O", 0.3196, 0.131, 0.6735], ["O", 0.0061, 0.5306, 0.6738], ["O", 0.8435, 0.3028, 0.9137], ["Hf", 0.8095, 0.0449, 0.7633], ["Hf", 0.4415, 0.4735, 0.8495], ["O", 0.1265, 0.6746, 0.9002], ["O", 0.6323, 0.5793, 0.7736], ["Hf", 0.9272, 0.4948, 0.8227], ["Hf", 0.6784, 0.1881, 0.7063], ["O", 0.3935, 0.6936, 0.9607], ["Hf", 0.2062, 0.5441, 0.879], ["O", 0.6178, 0.2754, 0.9564], ["O", 0.6299, 0.6423, 0.8468], ["O", 0.4996, 0.3781, 0.8146], ["O", 0.495, 0.4856, 0.955], ["O", 0.1094, 0.3915, 0.7332], ["O", 0.305, 0.156, 0.9619], ["Al", 0.5086, 0.6328, 0.7682], ["O", 0.8284, 0.1807, 0.6774], ["Hf", 0.0283, 0.3591, 0.9351], ["O", 0.5038, 0.9913, 0.6756], ["Hf", 0.722, 0.33, 0.8828], ["O", 0.4521, 0.7836, 0.9032], ["O", 0.183, 0.9848, 0.8378], ["O", 0.8178, 0.8942, 0.8686], ["O", 0.1537, 0.7898, 0.9573], ["O", 0.8566, 0.197, 0.9628], ["O", 0.1347, 0.8897, 0.7208], ["Hf", 0.3717, 0.1692, 0.8242], ["O", 0.733, 0.8386, 0.7737], ["O", 0.9842, 0.8137, 0.8996], ["O", 0.056, 0.1391, 0.851], ["O", 0.2396, 0.1809, 0.7939], ["O", 0.3084, 0.9248, 0.8978], ["Hf", 0.2878, 0.6523, 0.8052], ["O", 0.8242, 0.539, 0.8952], ["Hf", 0.8163, 0.7075, 0.8672], ["Hf", 0.9329, 0.4126, 0.7559], ["O", 0.8676, 0.9916, 0.7238], ["O", 0.8534, 0.7405, 0.7263], ["O", 0.556, 0.3464, 0.8946], ["O", 0.6191, 0.9475, 0.8454], ["O", 0.9788, 0.0178, 0.6754], ["Hf", 0.4252, 0.2947, 0.7023], ["O", 0.2065, 0.5447, 0.9262], ["O", 0.1364, 0.2866, 0.9599], ["O", 0.0212, 0.0841, 0.9089], ["O", 0.5009, 0.6894, 0.7323], ["O", 0.6801, 0.8171, 0.9571], ["Hf", 0.5136, 0.6542, 0.9274], ["O", 0.3332, 0.8334, 0.7866], ["O", 0.1647, 0.8094, 0.6701], ["O", 0.6967, 0.7016, 0.9079], ["O", 0.588, 0.1179, 0.899], ["O", 0.0044, 0.9909, 0.9605], ["O", 0.8606, 0.804, 0.8207], ["Al", 0.8385, 0.8571, 0.6961], ["Hf", 0.5085, 0.8171, 0.7025], ["Hf", 0.6113, 0.3882, 0.7745], ["O", 0.0838, 0.5344, 0.7912], ["Hf", 0.467, 0.3078, 0.934], ["O", 0.283, 0.7564, 0.8493], ["Hf", 0.0006, 0.7133, 0.7021], ["Hf", 0.2304, 0.3064, 0.7601], ["O", 0.4888, 0.0927, 0.8438], ["Hf", 0.9601, 0.6427, 0.9291], ["Hf", 0.8821, 0.0955, 0.8742]]}, "structure_after_r2scan": {"lattice_angstrom": [[9.567, 5.524, 0.0], [-9.567, 5.524, 0.0], [0.0, 0.0, 44.291]], "sites_fractional": [["Ga", 0.9971, 0.5021, 0.6324], ["Ga", 0.1654, 0.8309, 0.6294], ["Ga", 0.9999, 0.0043, 0.6343], ["Ga", 0.1627, 0.3384, 0.6333], ["Ga", 0.3342, 0.6689, 0.6333], ["Ga", 0.3316, 0.1649, 0.6324], ["Ga", 0.4951, 0.4948, 0.6359], ["Ga", 0.6688, 0.8342, 0.635], ["Ga", 0.5023, 0.0016, 0.6338], ["Ga", 0.6605, 0.3322, 0.6365], ["Ga", 0.8348, 0.6747, 0.633], ["Ga", 0.8309, 0.169, 0.6354], ["N", 0.1678, 0.6643, 0.6174], ["N", 0.3353, 0.9999, 0.6183], ["N", 0.1663, 0.1716, 0.6199], ["N", 0.3329, 0.5014, 0.6198], ["N", 0.5022, 0.8341, 0.6199], ["N", 0.4981, 0.3323, 0.6192], ["N", 0.6617, 0.6645, 0.6204], ["N", 0.8312, 0.0021, 0.6197], ["N", 0.6663, 0.1697, 0.6199], ["N", 0.8279, 0.5017, 0.6205], ["N", 0.0022, 0.8403, 0.6177], ["N", 0.9947, 0.3337, 0.6187], ["Ga", 0.1671, 0.6657, 0.5741], ["Ga", 0.3346, 0.0006, 0.5745], ["Ga", 0.1663, 0.1672, 0.5753], ["Ga", 0.3337, 0.5001, 0.5754], ["Ga", 0.5007, 0.8336, 0.5754], ["Ga", 0.5006, 0.3337, 0.5754], ["Ga", 0.6653, 0.6661, 0.5757], ["Ga", 0.8328, 0.0005, 0.5756], ["Ga", 0.6672, 0.1677, 0.5757], ["Ga", 0.8317, 0.4997, 0.5757], ["Ga", 0.9999, 0.8347, 0.5743], ["Ga", 0.9988, 0.3328, 0.5749], ["N", 0.0, 0.5, 0.5604], ["N", 0.1667, 0.8333, 0.5604], ["N", 0.0, 0.0, 0.5604], ["N", 0.1667, 0.3333, 0.5604], ["N", 0.3333, 0.6667, 0.5604], ["N", 0.3333, 0.1667, 0.5604], ["N", 0.5, 0.5, 0.5604], ["N", 0.6667, 0.8333, 0.5604], ["N", 0.5, 0.0, 0.5604], ["N", 0.6667, 0.3333, 0.5604], ["N", 0.8333, 0.6667, 0.5604], ["N", 0.8333, 0.1667, 0.5604], ["Ga", 0.0, 0.5, 0.5162], ["Ga", 0.1667, 0.8333, 0.5162], ["Ga", 0.0, 0.0, 0.5162], ["Ga", 0.1667, 0.3333, 0.5162], ["Ga", 0.3333, 0.6667, 0.5162], ["Ga", 0.3333, 0.1667, 0.5162], ["Ga", 0.5, 0.5, 0.5162], ["Ga", 0.6667, 0.8333, 0.5162], ["Ga", 0.5, 0.0, 0.5162], ["Ga", 0.6667, 0.3333, 0.5162], ["Ga", 0.8333, 0.6667, 0.5162], ["Ga", 0.8333, 0.1667, 0.5162], ["N", 0.1667, 0.6667, 0.5018], ["N", 0.3333, 1.0, 0.5018], ["N", 0.1667, 0.1667, 0.5018], ["N", 0.3333, 0.5, 0.5018], ["N", 0.5, 0.8333, 0.5018], ["N", 0.5, 0.3333, 0.5018], ["N", 0.6667, 0.6667, 0.5018], ["N", 0.8333, 1.0, 0.5018], ["N", 0.6667, 0.1667, 0.5018], ["N", 0.8333, 0.5, 0.5018], ["N", 0.0, 0.8333, 0.5018], ["N", 1.0, 0.3333, 0.5018], ["Ga", 0.1667, 0.6667, 0.4576], ["Ga", 0.3333, 1.0, 0.4576], ["Ga", 0.1667, 0.1667, 0.4576], ["Ga", 0.3333, 0.5, 0.4576], ["Ga", 0.5, 0.8333, 0.4576], ["Ga", 0.5, 0.3333, 0.4576], ["Ga", 0.6667, 0.6667, 0.4576], ["Ga", 0.8333, 1.0, 0.4576], ["Ga", 0.6667, 0.1667, 0.4576], ["Ga", 0.8333, 0.5, 0.4576], ["Ga", 0.0, 0.8333, 0.4576], ["Ga", 1.0, 0.3333, 0.4576], ["N", 0.0, 0.5, 0.4431], ["N", 0.1667, 0.8333, 0.4431], ["N", 0.0, 0.0, 0.4431], ["N", 0.1667, 0.3333, 0.4431], ["N", 0.3333, 0.6667, 0.4431], ["N", 0.3333, 0.1667, 0.4431], ["N", 0.5, 0.5, 0.4431], ["N", 0.6667, 0.8333, 0.4431], ["N", 0.5, 0.0, 0.4431], ["N", 0.6667, 0.3333, 0.4431], ["N", 0.8333, 0.6667, 0.4431], ["N", 0.8333, 0.1667, 0.4431], ["Ga", 0.0, 0.5, 0.3989], ["Ga", 0.1667, 0.8333, 0.3989], ["Ga", 0.0, 0.0, 0.3989], ["Ga", 0.1667, 0.3333, 0.3989], ["Ga", 0.3333, 0.6667, 0.3989], ["Ga", 0.3333, 0.1667, 0.3989], ["Ga", 0.5, 0.5, 0.3989], ["Ga", 0.6667, 0.8333, 0.3989], ["Ga", 0.5, 0.0, 0.3989], ["Ga", 0.6667, 0.3333, 0.3989], ["Ga", 0.8333, 0.6667, 0.3989], ["Ga", 0.8333, 0.1667, 0.3989], ["N", 0.1667, 0.6667, 0.3845], ["N", 0.3333, 1.0, 0.3845], ["N", 0.1667, 0.1667, 0.3845], ["N", 0.3333, 0.5, 0.3845], ["N", 0.5, 0.8333, 0.3845], ["N", 0.5, 0.3333, 0.3845], ["N", 0.6667, 0.6667, 0.3845], ["N", 0.8333, 1.0, 0.3845], ["N", 0.6667, 0.1667, 0.3845], ["N", 0.8333, 0.5, 0.3845], ["N", 0.0, 0.8333, 0.3845], ["N", 1.0, 0.3333, 0.3845], ["H", 0.3333, 1.0, 0.3614], ["H", 0.1667, 0.1667, 0.3614], ["H", 0.3333, 0.5, 0.3614], ["H", 0.5, 0.8333, 0.3614], ["H", 0.6667, 0.6667, 0.3614], ["H", 0.6667, 0.1667, 0.3614], ["H", 0.8333, 0.5, 0.3614], ["H", 0.0, 0.8333, 0.3614], ["H", 1.0, 0.3333, 0.3614], ["Ga", 0.9972, 0.4998, 0.9992], ["Ga", 0.1628, 0.8277, 0.9993], ["Ga", 0.9984, 0.9945, 0.0005], ["Ga", 0.1646, 0.3276, 0.001], ["Ga", 0.3405, 0.6669, 0.0011], ["Ga", 0.3296, 0.1622, 0.0018], ["Ga", 0.4997, 0.4969, 0.9994], ["Ga", 0.6678, 0.8338, 0.9987], ["Ga", 0.4971, 0.9934, 0.9989], ["Ga", 0.6605, 0.3273, 0.9972], ["Ga", 0.8318, 0.666, 0.999], ["Ga", 0.8387, 0.1688, 0.0021], ["N", 0.1687, 0.6635, 0.0138], ["N", 0.3312, 0.9946, 0.0137], ["N", 0.1628, 0.1618, 0.0158], ["N", 0.3331, 0.4956, 0.0138], ["N", 0.5048, 0.8349, 0.0156], ["N", 0.4991, 0.3313, 0.0141], ["N", 0.6646, 0.6648, 0.0136], ["N", 0.8339, 0.9985, 0.0145], ["N", 0.6646, 0.1638, 0.0133], ["N", 0.8274, 0.4952, 0.013], ["N", 0.9996, 0.8294, 0.0148], ["N", 0.0033, 0.3377, 0.0152], ["Ga", 0.1668, 0.6661, 0.0582], ["Ga", 0.3331, 0.9987, 0.0582], ["Ga", 0.1658, 0.1659, 0.0592], ["Ga", 0.3335, 0.4994, 0.0584], ["Ga", 0.5015, 0.8344, 0.0588], ["Ga", 0.5007, 0.3337, 0.0583], ["Ga", 0.6666, 0.6667, 0.058], ["Ga", 0.8331, 0.9992, 0.0585], ["Ga", 0.6656, 0.1665, 0.0579], ["Ga", 0.832, 0.499, 0.0577], ["Ga", 0.0001, 0.8328, 0.0586], ["Ga", 0.0009, 0.3348, 0.0589], ["N", 0.0, 0.5, 0.0731], ["N", 0.1667, 0.8333, 0.0731], ["N", 0.0, 0.0, 0.0731], ["N", 0.1667, 0.3333, 0.0731], ["N", 0.3333, 0.6667, 0.0731], ["N", 0.3333, 0.1667, 0.0731], ["N", 0.5, 0.5, 0.0731], ["N", 0.6667, 0.8333, 0.0731], ["N", 0.5, 0.0, 0.0731], ["N", 0.6667, 0.3333, 0.0731], ["N", 0.8333, 0.6667, 0.0731], ["N", 0.8333, 0.1667, 0.0731], ["Ga", 0.0, 0.5, 0.1173], ["Ga", 0.1667, 0.8333, 0.1173], ["Ga", 0.0, 0.0, 0.1173], ["Ga", 0.1667, 0.3333, 0.1173], ["Ga", 0.3333, 0.6667, 0.1173], ["Ga", 0.3333, 0.1667, 0.1173], ["Ga", 0.5, 0.5, 0.1173], ["Ga", 0.6667, 0.8333, 0.1173], ["Ga", 0.5, 0.0, 0.1173], ["Ga", 0.6667, 0.3333, 0.1173], ["Ga", 0.8333, 0.6667, 0.1173], ["Ga", 0.8333, 0.1667, 0.1173], ["N", 0.1667, 0.6667, 0.1317], ["N", 0.3333, 1.0, 0.1317], ["N", 0.1667, 0.1667, 0.1317], ["N", 0.3333, 0.5, 0.1317], ["N", 0.5, 0.8333, 0.1317], ["N", 0.5, 0.3333, 0.1317], ["N", 0.6667, 0.6667, 0.1317], ["N", 0.8333, 1.0, 0.1317], ["N", 0.6667, 0.1667, 0.1317], ["N", 0.8333, 0.5, 0.1317], ["N", 0.0, 0.8333, 0.1317], ["N", 1.0, 0.3333, 0.1317], ["Ga", 0.1667, 0.6667, 0.1759], ["Ga", 0.3333, 1.0, 0.1759], ["Ga", 0.1667, 0.1667, 0.1759], ["Ga", 0.3333, 0.5, 0.1759], ["Ga", 0.5, 0.8333, 0.1759], ["Ga", 0.5, 0.3333, 0.1759], ["Ga", 0.6667, 0.6667, 0.1759], ["Ga", 0.8333, 1.0, 0.1759], ["Ga", 0.6667, 0.1667, 0.1759], ["Ga", 0.8333, 0.5, 0.1759], ["Ga", 0.0, 0.8333, 0.1759], ["Ga", 1.0, 0.3333, 0.1759], ["N", 0.0, 0.5, 0.1904], ["N", 0.1667, 0.8333, 0.1904], ["N", 0.0, 0.0, 0.1904], ["N", 0.1667, 0.3333, 0.1904], ["N", 0.3333, 0.6667, 0.1904], ["N", 0.3333, 0.1667, 0.1904], ["N", 0.5, 0.5, 0.1904], ["N", 0.6667, 0.8333, 0.1904], ["N", 0.5, 0.0, 0.1904], ["N", 0.6667, 0.3333, 0.1904], ["N", 0.8333, 0.6667, 0.1904], ["N", 0.8333, 0.1667, 0.1904], ["Ga", 0.0, 0.5, 0.2346], ["Ga", 0.1667, 0.8333, 0.2346], ["Ga", 0.0, 0.0, 0.2346], ["Ga", 0.1667, 0.3333, 0.2346], ["Ga", 0.3333, 0.6667, 0.2346], ["Ga", 0.3333, 0.1667, 0.2346], ["Ga", 0.5, 0.5, 0.2346], ["Ga", 0.6667, 0.8333, 0.2346], ["Ga", 0.5, 0.0, 0.2346], ["Ga", 0.6667, 0.3333, 0.2346], ["Ga", 0.8333, 0.6667, 0.2346], ["Ga", 0.8333, 0.1667, 0.2346], ["N", 0.1667, 0.6667, 0.249], ["N", 0.3333, 1.0, 0.249], ["N", 0.1667, 0.1667, 0.249], ["N", 0.3333, 0.5, 0.249], ["N", 0.5, 0.8333, 0.249], ["N", 0.5, 0.3333, 0.249], ["N", 0.6667, 0.6667, 0.249], ["N", 0.8333, 1.0, 0.249], ["N", 0.6667, 0.1667, 0.249], ["N", 0.8333, 0.5, 0.249], ["N", 0.0, 0.8333, 0.249], ["N", 1.0, 0.3333, 0.249], ["H", 0.3333, 1.0, 0.272], ["H", 0.1667, 0.1667, 0.272], ["H", 0.3333, 0.5, 0.272], ["H", 0.5, 0.8333, 0.272], ["H", 0.6667, 0.6667, 0.272], ["H", 0.6667, 0.1667, 0.272], ["H", 0.8333, 0.5, 0.272], ["H", 0.0, 0.8333, 0.272], ["H", 1.0, 0.3333, 0.272], ["O", 0.4657, 0.45, 0.6763], ["Hf", 0.3116, 0.9681, 0.698], ["O", 0.4495, 0.3603, 0.7487], ["O", 0.1299, 0.3578, 0.6744], ["O", 0.8441, 0.3088, 0.7945], ["O", 0.518, 0.1776, 0.7887], ["O", 0.8681, 0.7354, 0.6724], ["Hf", 0.68, 0.1332, 0.9368], ["O", 0.7267, 0.3539, 0.7403], ["Hf", 0.0021, 0.188, 0.7043], ["O", 0.9828, 0.6885, 0.8457], ["O", 0.851, 0.6827, 0.9582], ["Hf", 0.8454, 0.9067, 0.9244], ["O", 0.0422, 0.5899, 0.7273], ["O", 0.7385, 0.0154, 0.9109], ["O", 0.3131, 0.2709, 0.8558], ["O", 0.0948, 0.5206, 0.8473], ["Hf", 0.4845, 0.9535, 0.8751], ["O", 0.3196, 0.5021, 0.7789], ["Hf", 0.1592, 0.838, 0.8682], ["Hf", 0.857, 0.7457, 0.7726], ["O", 0.8642, 0.2302, 0.7334], ["O", 0.0386, 0.9083, 0.7784], ["Al", 0.1675, 0.2268, 0.8813], ["O", 0.7402, 0.3959, 0.8378], ["Hf", 0.6895, 0.8384, 0.8217], ["O", 0.4956, 0.9811, 0.9565], ["O", 0.6779, 0.8347, 0.678], ["O", 0.3411, 0.67, 0.6767], ["O", 0.1178, 0.3587, 0.8904], ["O", 0.6241, 0.0044, 0.7313], ["Hf", 0.6813, 0.1639, 0.82], ["O", 0.2167, 0.2357, 0.7179], ["O", 0.025, 0.1668, 0.772], ["O", 0.8491, 0.0494, 0.8157], ["O", 0.5016, 0.7302, 0.8012], ["O", 0.6314, 0.0196, 0.7872], ["O", 0.4656, 0.1306, 0.7248], ["O", 0.8045, 0.2299, 0.8572], ["O", 0.2693, 0.2209, 0.9118], ["Hf", 0.1596, 0.5301, 0.6981], ["Hf", 0.4615, 0.9862, 0.7626], ["Hf", 0.3036, 0.7835, 0.9337], ["O", 0.982, 0.5002, 0.9571], ["O", 0.6304, 0.3055, 0.6781], ["O", 0.3598, 0.8484, 0.7254], ["Hf", 0.0397, 0.0353, 0.8097], ["O", 0.8477, 0.5512, 0.782], ["Al", 0.1467, 0.1489, 0.942], ["O", 0.4114, 0.5178, 0.8978], ["O", 0.3451, 0.5526, 0.844], ["O", 0.3257, 0.137, 0.6739], ["O", 0.011, 0.5331, 0.6735], ["O", 0.8454, 0.3154, 0.9129], ["Hf", 0.8113, 0.0546, 0.7636], ["Hf", 0.4667, 0.4727, 0.8566], ["O", 0.135, 0.6819, 0.9], ["O", 0.6349, 0.5904, 0.7754], ["Hf", 0.943, 0.5095, 0.8226], ["Hf", 0.6806, 0.1961, 0.7077], ["O", 0.4024, 0.7048, 0.9616], ["Hf", 0.2394, 0.5688, 0.8811], ["O", 0.6143, 0.2878, 0.9551], ["O", 0.6402, 0.6535, 0.8472], ["O", 0.5087, 0.3832, 0.817], ["O", 0.4973, 0.4899, 0.956], ["O", 0.1142, 0.3965, 0.7334], ["O", 0.3085, 0.1711, 0.9612], ["Al", 0.4987, 0.6278, 0.7697], ["O", 0.8305, 0.184, 0.6776], ["Hf", 0.0328, 0.3646, 0.933], ["O", 0.5042, 0.9911, 0.6759], ["Hf", 0.7226, 0.3443, 0.8821], ["O", 0.4416, 0.7728, 0.902], ["O", 0.1854, 0.9932, 0.8389], ["O", 0.8307, 0.8999, 0.8726], ["O", 0.1548, 0.7945, 0.9577], ["O", 0.856, 0.1977, 0.9613], ["O", 0.1391, 0.8976, 0.7209], ["Hf", 0.3715, 0.1743, 0.8249], ["O", 0.7505, 0.8565, 0.7752], ["O", 0.9945, 0.8241, 0.9003], ["O", 0.0518, 0.1444, 0.8509], ["O", 0.243, 0.182, 0.7937], ["O", 0.3185, 0.9342, 0.8999], ["Hf", 0.2856, 0.6517, 0.8095], ["O", 0.8304, 0.5494, 0.8951], ["Hf", 0.8276, 0.717, 0.8674], ["Hf", 0.9384, 0.4238, 0.7559], ["O", 0.8678, 0.9988, 0.7239], ["O", 0.8591, 0.7508, 0.7267], ["O", 0.554, 0.3745, 0.8906], ["O", 0.6397, 0.9631, 0.8487], ["O", 0.9814, 0.0226, 0.6755], ["Hf", 0.4237, 0.2989, 0.7039], ["O", 0.21, 0.5542, 0.9285], ["O", 0.1392, 0.2942, 0.9595], ["O", 0.0081, 0.1134, 0.9095], ["O", 0.4994, 0.6912, 0.7339], ["O", 0.6885, 0.8327, 0.9571], ["Hf", 0.5207, 0.6629, 0.9296], ["O", 0.3342, 0.8335, 0.7883], ["O", 0.17, 0.8147, 0.6704], ["O", 0.7015, 0.7099, 0.909], ["O", 0.5838, 0.1417, 0.8993], ["O", 0.0049, 0.9943, 0.9585], ["O", 0.8665, 0.8172, 0.8218], ["Al", 0.8417, 0.864, 0.6964], ["Hf", 0.5123, 0.8216, 0.704], ["Hf", 0.6164, 0.3999, 0.7765], ["O", 0.0893, 0.5474, 0.7888], ["Hf", 0.4633, 0.318, 0.9319], ["O", 0.3071, 0.7872, 0.8505], ["Hf", 0.0057, 0.722, 0.7022], ["Hf", 0.2307, 0.3079, 0.7611], ["O", 0.4946, 0.0997, 0.8441], ["Hf", 0.9654, 0.6512, 0.9297], ["Hf", 0.8672, 0.0946, 0.8694]]}, "definitions": "The barrier for holes is the channel's valence edge less the insulator's, and that for electrons is the insulator's conduction edge less the channel's. By our own rule, the glass's valence edge passes over one filled level for every 20 anions, which in oxides usually puts it 0.2 to 0.7 eV under the highest, and with nitrogen can put it further. Its conduction edge passes over up to as many empty levels that are spread over fewer than ten atoms.", "run_times": ["r²SCAN and HSE06 on the channel's crystal (4 atoms): 11 s on 16 vCPUs (Intel Xeon).", "melt, quench and vibrations of the glass with PET-MAD, 6 runs (103 atoms): 2,058 to 2,235 s each on 4 vCPUs (AMD EPYC).", "r²SCAN relaxation of the glass in the DFT code, 6 runs (103 atoms): 117 to 565 s each on 16 vCPUs (AMD EPYC, Intel Xeon).", "levels of the glass in the DFT code, once with HSE06 and twice with dielectric-dependent PBE0, 6 runs (103 atoms): 446 to 1,844 s each on 16 vCPUs (AMD EPYC, Intel Xeon).", "melt and quench of the insulator on the channel with PET-MAD, 10 runs (286 atoms): 1,303 to 2,314 s each on 16 vCPUs (AMD EPYC).", "r²SCAN relaxation of the stack in the DFT code, 10 runs (376 atoms): 416 to 977 s each on 16 vCPUs (AMD EPYC)."]}